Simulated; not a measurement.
{"formula": "Cs2YThS4", "space_group": "P2/m", "property": "relaxed structure and formation energy", "method": {"name": "r²SCAN+rVV10", "program": "our DFT code"}, "notes": ["A learned potential took the relaxation's first steps, and DFT finished it. No distortion of lower symmetry was looked for, except any that an order of spins or orbitals brings, so the crystal may be unstable against one.", "The values with spin–orbit coupling rest on a further run, with no atom moved. All the others leave it out. In our tests on ThN and ThTe, the coupling raised the formation energy by 0.01 eV per atom in our DFT code, but by 0.06 and 0.03 in VASP.", "The hull is built from a list of measured and predicted phases of these elements, in the same method. Most of those were relaxed by a learned potential and then loosely by DFT, which in a few left the potential's cell as it was.", "In our tests the cohesive energies of 22 transition metals missed by 0.4 eV per atom on average, and a compound carries its elements' errors in proportion.", "In our tests the cohesive energies of Th to Cm missed by up to 1 eV per atom.", "The states at the Fermi level are averaged over about 0.1 eV.", "A label such as Cs1 counts that element's sites, in the structure's order.", "The formation energy is relative to bcc Cs, hcp Y (ferromagnetic in r²SCAN+rVV10, unlike the real metal; the moments lower that metal by about 40 meV per Y atom), fcc Th and orthorhombic S₈.", "Our list of phases has no other structure of this formula, so none was compared.", "Thorium has no stable isotope, so this crystal is radioactive."], "values": {"formation_energy_eV_per_atom": -2.051, "energy_above_hull_meV_per_atom": 32, "cohesive_energy_eV_per_atom": 5.12, "band_gap_eV": 0.0, "states_at_fermi_level_per_eV_per_atom": 0.43, "unenhanced_sommerfeld_coefficient_mJ_per_K2_per_mol_of_atoms": 1.01, "density_g_per_cm3": 5.06, "volume_Å3_per_atom": 29.33, "magnetic_order": "none", "formation_energy_with_spin_orbit_eV_per_atom": -2.051, "band_gap_with_spin_orbit_eV": 0.0, "states_at_fermi_level_with_spin_orbit_per_eV_per_atom": 0.42, "dimensions_of_bonding": 3, "is_polar": false, "nearest_neighbours_Å": {"Y–S": 2.79, "Th–S": 2.81, "Cs–S": 3.43}, "neighbours": {"Cs1": "6 S (4 at 3.43 and 2 at 3.45 Å)", "Cs2": "6 S (2 at 3.47 and 4 at 3.48 Å)", "Y": "6 S at 2.79 Å [YS₆ octahedron, angles 85 to 95°]", "Th": "6 S (2 at 2.81 and 4 at 2.83 Å) [ThS₆ octahedron, angles 86 to 94°]", "S1": "2 Y at 2.79 Å, 1 Th at 2.81 Å and 3 Cs (1 at 3.45 and 2 at 3.48 Å)", "S2": "1 Y at 2.79 Å, 2 Th at 2.83 Å and 3 Cs (2 at 3.43 and 1 at 3.47 Å)"}, "lowest_mixture_of_other_formulas": [{"formula": "CsYS2", "space_group": "P6_3/mmc", "share_of_atoms": 0.5, "formation_energy_eV_per_atom": -2.181, "structure_is_by_analogy": true}, {"formula": "Cs2ThS3", "space_group": "C2/m", "share_of_atoms": 0.25, "formation_energy_eV_per_atom": -1.94, "structure_is_by_analogy": true}, {"formula": "CsTh2S3", "space_group": "P-3m1", "share_of_atoms": 0.25, "formation_energy_eV_per_atom": -2.031, "structure_is_from": "our own calculations"}], "energy_above_that_mixture_meV_per_atom": 32}, "structure": {"cell": {"a": 7.09, "b": 4.104, "c": 8.403, "beta": 106.33}, "sites": [["Cs", "1a", 0, 0, 0], ["Cs", "1e", 0.5, 0.5, 0], ["Y", "1f", 0, 0.5, 0.5], ["Th", "1g", 0.5, 0, 0.5], ["S", "2m", 0.2254, 0, 0.6853], ["S", "2n", 0.2654, 0.5, 0.3103]], "relaxed_in": "r²SCAN+rVV10", "before_relaxation": {"source": "a calculated one from the Alexandria database", "space_group": "P2/m", "cell": {"a": 7.159, "b": 4.151, "c": 8.456, "beta": 106.43}, "sites": [["Cs", "1a", 0, 0, 0], ["Cs", "1e", 0.5, 0.5, 0], ["Y", "1f", 0, 0.5, 0.5], ["Th", "1g", 0.5, 0, 0.5], ["S", "2m", 0.2262, 0, 0.6836], ["S", "2n", 0.2674, 0.5, 0.3128]]}}, "notes_on_the_results": {"notes": ["Through its 6 S, Y shares edges with 2 Y and 4 Th. Through its 6 S, Th shares edges with 4 Y and 2 Th. That count leaves out Cs.", "No lower state came from starting with parallel or opposed spins."], "on_the_method": {"known_error": "On compounds with a large volume per atom in our tests, it missed measured formation enthalpies by 0.06 eV per atom and volumes by 1.7% on average. Its competing phases and elements may have used any of our builds. Put on one zero, their energies agreed within 0.13 meV per atom in nine of ten, but about one magnetic run in fifty ended in another state."}}, "run_times": {"relaxation_and_ground_state": ["The learned potential PET-MAD, first guess at the structure, which DFT may not use (8 atoms): 15 s on 4 vCPUs (AMD EPYC).", "Our DFT code, r²SCAN+rVV10 single point, 4 runs (8 atoms): from 12 s (144 k-points, light settings) to 23 s (36 k-points, spin-polarised) on 4 vCPUs (Intel Xeon), summing to 61 s.", "Our DFT code, r²SCAN+rVV10 single point, 8 runs: from 9 s (8 atoms, 140 k-points, spin-polarised, light settings) to 30 s (16 atoms, 70 k-points, spin-polarised, light settings) on 16 vCPUs (Intel Xeon), summing to 2.3 min.", "Our DFT code, r²SCAN+rVV10 relaxation (8 atoms, 168 k-points, 5 steps): 11 s on 16 vCPUs (Intel Xeon).", "Our DFT code, r²SCAN+rVV10 single point with band energies (8 atoms, 200 k-points, bands at 272 k-points): 18 s on 16 vCPUs (Intel Xeon).", "Our DFT code, r²SCAN+rVV10 single point with density of states (8 atoms, 72 k-points, 576-point k-mesh for the density of states): 10 s on 16 vCPUs (Intel Xeon).", "Our DFT code, r²SCAN+rVV10+SOC single point with density of states (8 atoms, 72 k-points, 576-point k-mesh for the density of states): 32 s on 16 vCPUs (Intel Xeon).", "Together these used 60 vCPU-minutes."]}}